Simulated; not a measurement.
{"formula": "FeGaF6", "space_group": "R-3", "property": "magnetic ground state among collinear orders", "method": {"name": "r²SCAN+U (U = 2.5 eV on Fe)", "program": "dft", "known_error": "On oxides and halides with a U in our tests, it told rightly whether a magnet has a net moment or is an antiferromagnet in 158 of 184, missed measured ordered moments by 0.3 μB on average, and gave an order to 10 of 11 that really have none. Its competing phases and elements may have used one too. Put on one zero, their energies agreed within 0.13 meV per atom in nine of ten, but about one magnetic run in fifty ended in another state."}, "notes": ["The moments are spins alone, and a site's is that within a sphere whose radius is about 0.4 of its atom's shortest bond.", "In our tests on five chlorides and bromides, the gap in r²SCAN with a U was up to 1.5 eV too narrow. We have tested no fluoride, whose gap may be several eV too narrow."], "caution": "Some of these results are doubtful; see the notes after them.", "structure": {"cell": {"a": 5.016, "c": 13.287}, "sites": [["Fe", "3a", 0, 0, 0], ["Ga", "3b", 0, 0, 0.5], ["F", "18f", 0.005, 0.3865, 0.2489]], "relaxed_in": "r²SCAN+U (U = 2.5 eV on Fe)", "starting_structure": "a calculated one from the Alexandria database"}, "values": {"magnetic_order": "antiferromagnetic", "kind_of_order_is_decided_in_this_method": true, "net_moment_μB_per_formula_unit": 0.0, "site_moments_μB": {"Fe": [4.12, -4.12], "F": [0.08, -0.08]}, "list_of_orders": [{"order": "the ground state's order (spins opposed in 2/3 of the Fe–Fe pairs at 5.02 Å and 2/3 at 5.29 Å)", "energy_meV_per_magnetic_atom": -4.5}, {"order": "spins opposed in none of the Fe–Fe pairs at 5.02 Å and all at 5.29 Å", "energy_meV_per_magnetic_atom": -4.4}, {"order": "spins opposed in 2/3 of the Fe–Fe pairs at 5.02 Å and 1/3 at 5.29 Å", "energy_meV_per_magnetic_atom": -2.9}, {"order": "parallel spins", "energy_meV_per_magnetic_atom": 0}]}, "ground_state": {"method": "r²SCAN+U", "program": "dft", "energy_above_hull_meV_per_atom": 7}, "notes_on_the_results": {"notes": ["By their coarse meshes of k-points, the list's energies can be several meV off.", "Spins are opposed in 2/3 of the Fe–Fe pairs at 5.02 Å and in 2/3 at 5.29 Å. The spins form alternating (012) layers, 3.6 Å apart.", "This is the lowest state found from five collinear starts. The list's distances and energies, per Fe, are from rougher runs with fewer k-points, on the structure relaxed from parallel spins. With the full k-points, and relaxed only where that promised a gain, this state lies 4.5 meV per Fe below parallel spins. Relaxing this order promised next to no gain, so its structure is the one to which the parallel start relaxed. The list leaves out the state without moments, which lies at +3582."]}}